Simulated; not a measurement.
{"formula": "As2O3", "space_group": "P2_1/c", "property": "refractive index and optical absorption", "method": {"name": "r²SCAN+rVV10 by independent particles, moved to HSE06's gap, without excitons, local fields, phonons or spin–orbit coupling", "program": "dft", "known_error": "In our tests on 54 crystals with direct gaps over 1.2 eV, it missed the refractive index measured below the gap by 3% on average, while Abbe numbers were about a quarter too high, and absorption near the edge was often only half the measured."}, "notes": ["Local fields would lower the index and the absorption most for light polarised perpendicular to its layers. In our tests on four layered semiconductors, that index less the one within the layers was 0.2 to 0.6 too high, so a large birefringence may be half the real one, and a small one many times too small or of the wrong sign.", "The remaining notes are on the crystal's structure and ground state.", "A real form can lie above another if it is made at high pressure or temperature. DFT can also misrank two forms, as r²SCAN puts rutile above anatase, and hcp Co above bcc.", "The gap in r²SCAN+rVV10 is typically 20 to 30% too narrow, by our tests."], "caution": "The crystal's structure or ground state is in some doubt; see the notes after the results.", "values": {"refractive_index_at_long_wavelengths": 1.92, "electronic_permittivity": 3.69, "refractive_index_at_589_nm": 1.97, "refractive_index_at_589_nm_by_polarisation": {"at 23° from c": 1.89, "along b": 1.98, "at 12° from a": 2.02}, "birefringence_at_long_wavelengths": 0.113, "birefringence_at_589_nm": 0.128, "abbe_number": 29, "onset_of_direct_absorption_at_1_per_μm_eV": 4.7, "onset_above_band_gap_eV": 0.25, "onset_of_direct_absorption_at_10_per_μm_eV": 5.11, "direct_absorption_at_589_nm_per_μm": 0, "efficiency_of_an_ideal_solar_cell_0.5_μm_thick_by_direct_absorption_percent": 0.0}, "measured": ["Measured: refractive index 1.92 (claudetite).", "Measured: refractive index 1.92 (claudetite, at 589 nm, anisotropic crystal).", "Measured: size of the birefringence 0.14 (claudetite, greatest minus least index)."], "structure": {"cell": {"a": 8.027, "b": 4.553, "c": 10.67, "beta": 124.91}, "sites": [["As", "4e", 0.0542, 0.2282, 0.3755], ["As", "4e", 0.4208, 0.673, 0.3057], ["O", "4e", 0.0958, 0.611, 0.8145], ["O", "4e", 0.1675, 0.6377, 0.1314], ["O", "4e", 0.4606, 0.0525, 0.2865]], "relaxed_in": "r²SCAN+rVV10", "starting_structure": "a measured one from the Crystallography Open Database"}, "ground_state": {"method": "r²SCAN+rVV10", "program": "dft", "energy_above_hull_meV_per_atom": 7, "magnetic_order": "none"}, "notes_on_the_results": {"notes": ["Every transition is moved up by 0.84 eV, which makes the least direct gap 4.70 eV, as in HSE06. The band gap in HSE06 is 4.45 eV, and without phonons nothing is absorbed between the two.", "The transition across r²SCAN+rVV10's least direct gap, at Γ, is allowed: its Kane energy 2|p|²/m is 1.08 eV, as a mean over polarisations.", "Some polarisation reaches 1 per μm at 4.70 eV, and at 4.96 eV all of them do, a spread of 0.26 eV. The first polarisation lies nearly perpendicular to the bc plane and the last along c, 82° apart.", "Up to 12 eV, the mean ε₂, smoothed, has a peak of 5.1 at 6.8 eV.", "The onsets share the error of HSE06's gap. In our tests on crystals other than halides to which it gave 4 to 6 eV, HSE06 missed 14 measured band gaps by 0.4 eV on average, nearly always too narrow, and 28 edges of absorption by as much, either way.", "The remaining notes are on the crystal's structure and ground state.", "The crystal lies 7 meV per atom above another structure of this formula, a measured one (COD 9009693) in space group P2_1/c too but with its atoms arranged differently."]}, "run_times": {"this_property": ["HSE06 single point with band energies (20 atoms, 16 k-points, bands at 1 k-point): 35 s on 16 vCPUs (Intel Xeon).", "r²SCAN+rVV10 single point with independent-particle optics (20 atoms, 54 k-points, 66 empty bands): 12 min on 4 vCPUs (AMD EPYC).", "r²SCAN+rVV10 single point with independent-particle optics (20 atoms, 54 k-points, 1 k-point for the optics, 37 empty bands): 15 s on 16 vCPUs (AMD EPYC).", "Together these used 60 vCPU-minutes."]}}